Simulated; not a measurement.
{"formula": "Fe2TeSe", "space_group": "P4mm", "property": "refractive index and optical absorption", "method": {"name": "r²SCAN+rVV10 by independent particles, moved to HSE06's gap, without excitons, local fields, phonons or spin–orbit coupling", "program": "dft", "known_error": "Our tests don't cover a spectrum that fails its checks."}, "notes": ["HSE06 can open a false gap in a magnetic chalcogenide, pnictide or intermetallic compound of V, Cr, Fe, Co or Ni that is really a metal, or make a real gap far too wide: in one of our tests three times the measured one.", "The remaining notes are on the crystal's structure and ground state.", "In square sheets of Fe in tetrahedra, r²SCAN gives moments that are too large, and often a gap. Real crystals with such sheets are mostly metals, with smaller moments or, as in FeSe and LiFeAs, no magnetic order.", "r²SCAN+rVV10 can choose the wrong magnetic order, or give one to a crystal that really has none."], "caution": "Some of these results are doubtful; see the notes after them.", "values": {"refractive_index_at_589_nm": null, "onset_of_direct_absorption_at_1_per_μm_eV": null}, "structure": {"cell": {"a": 5.469, "c": 6.096}, "sites": [["Fe", "4d", 0.2671, 0.2671, 0.6122], ["Te", "1a", 0, 0, 0.3409], ["Te", "1b", 0.5, 0.5, 0.2918], ["Se", "2c", 0.5, 0, 0.8534]], "relaxed_in": "r²SCAN+rVV10", "starting_structure": "a calculated one from the Alexandria database"}, "ground_state": {"method": "r²SCAN+rVV10", "program": "dft", "energy_above_hull_meV_per_atom": 0, "magnetic_order": "antiferromagnetic"}, "notes_on_the_results": {"notes": ["The unshifted direct gap is under 0.15 eV. The dipoles grow as one over that gap, and a shift doesn't shrink them, so the absorption near the edge can be far too high. So none of the figures in these notes is given as a value.", "Optical spectrum by independent particles, in the DFT code with r²SCAN+rVV10, without excitons, local fields, phonons or spin–orbit coupling. Every transition is moved up by 0.94 eV, which makes the least direct gap 1.05 eV, as in HSE06. The band gap in HSE06 is 0.98 eV, and without phonons nothing is absorbed between the two.", "The transition across r²SCAN+rVV10's least direct gap is weak: its Kane energy 2|p|²/m is 0.02 eV, as a mean over polarisations (0.03 across c and 0.00 along c). That is summed over the 2 transitions within about 0.03 eV of the lowest. No transition at that point up to 3.0 eV higher has a mean Kane energy of 1 eV. But absorption is strong just above that gap, from transitions at other k-points, so this one doesn't describe the edge, which is given no Kane energy.", "Averaged over polarisations, absorption reaches 1 per μm (10⁴ cm⁻¹) at 1.05 eV, which is 0.08 eV above the band gap of 0.98 eV, and 10 per μm at 1.12 eV. At 589 nm (2.10 eV) it is 43 per μm.", "The polarisations' onsets lie close together: their spread, from where one reaches 1 per μm to where all do, is 0.04 eV.", "Up to 8 eV, the mean ε₂, smoothed by 0.1 eV, has peaks of 7.6 at 1.2 eV, 11 at 2.1 eV and 13 at 2.9 eV.", "With the ions held, the mean permittivity is 12.68 in the static limit, for a long-wave index of 3.56 and a birefringence of 0.966. At 589 nm the mean refractive index is 3.95 (4.31 across c and 3.32 along c), with a birefringence of 0.993. That photon's energy lies above the direct gap, so the index there is the real part of a complex one, and can change fast with the wavelength. The mean index doesn't rise from 656 nm to 486, where it is 4.01 and 3.86, so it has no Abbe number.", "Sunlight (AM1.5G) offers 49.5 mA/cm² above the band gap of 0.98 eV, of which a film 500 nm thick on a mirror, with no reflection at its front, absorbs 45.4 by direct transitions. With only the radiative loss of a perfect absorber with that gap, the film's efficiency would be 28.7%.", "The shift exceeds the gap that it corrects, so the strength of the absorption near the edge is uncertain. In a magnet one shift for all transitions is crude, and those within an ion's own shell, which colour many such crystals, are missing. Local fields would lower the index and the absorption most for light polarised perpendicular to its layers. If p, d or f levels of Te form a band edge, spin–orbit coupling mixes them, which can brighten a weak or forbidden transition, though not one that parity forbids.", "The remaining notes are on the crystal's structure and ground state.", "The crystal's relaxation began in space group P4mm with 4 atoms in the primitive cell, and didn't keep that symmetry."]}, "run_times": {"this_property": ["HSE06 single point with band energies (16 atoms, 36 k-points, bands at 9 k-points, spin-polarised): 86 s on 16 vCPUs (AMD EPYC).", "HSE06 single point with band energies (16 atoms, 36 k-points, bands at 9 k-points, spin-polarised): 2.0 min on 32 vCPUs (AMD EPYC).", "PBEsol+U single point, 2 runs (16 atoms, 8 k-points, spin-polarised): 5 to 13 s each on 4 vCPUs (AMD EPYC).", "PBEsol+U search for the lowest filling of the orbitals (16 atoms, 8 k-points, spin-polarised, light settings): 89 s on 4 vCPUs (AMD EPYC).", "r²SCAN+rVV10 single point with independent-particle optics (16 atoms, 784 k-points, 392-point k-mesh for the optics, 236 bands, k·p interpolation between the k-points, spin-polarised): 3.4 min on 16 vCPUs (AMD EPYC).", "r²SCAN+rVV10 single point with independent-particle optics (16 atoms, 784 k-points, 1 k-point for the optics, 61 empty bands, spin-polarised): 2.2 min on 16 vCPUs (AMD EPYC).", "Together these used 3.1 vCPU-hours."]}}